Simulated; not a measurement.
{"material": "amorphous SiO₂/largely crystalline HfO₂ with an oxide layer of 50% P and 50% Yb, at 3.6×10¹⁴ cations/cm²", "family": "thinner and thicker dipole layers between amorphous silica and largely crystalline hafnia", "design": {"dopant": "P", "codopant": "Yb", "share": 50, "cations": 4}, "added_cations_1e14_per_cm2": {"P": 1.81, "Yb": 1.81}, "method": "Learned potentials made this structure. NEP89 quenched the two films, and PET-MAD relaxed them, and then, with every mass set to 25 u, melted the middle of the stack at 5000 K, held it at 3200 K for 4.5 ps, cooled it to 1400 K in 9 ps and then to 100 K, and relaxed it. r²SCAN in VASP at 420 eV (PAW, Γ point, dipole correction) then relaxed it for up to 12 steps, towards 0.12 eV/Å. Atoms tagged 0 stayed where the potentials put them, and those tagged 2 moved as one body. A threshold shift is the vacuum step of a blank, which is the same stack with a layer of HfO₂, less this stack's. The learned potential is poor for open 4f shells, so it melted Lu in place of Yb, and only the DFT relaxation tells the two apart. There Yb is trivalent, with its 4f electrons held in the core, so their levels are left out of the gap. In trials with P alone, at eight cations a cell, no chain of bonds joined the silica to the hafnia in 3 of 16 cells. The shift of such a cell is that of two separate faces with the oxide between them, and not of a bonded gate stack. Our DFT code has no PAW file of Eu, Gd or Yb with 4f in the core, so VASP calculated these cells. The undoped ones are our DFT code's. The blank's layer has as many cations as this one. What HSE06 adds to the blank is taken from a blank with eight. No cell was tested for whether bonds still join the silica to the hafnia.", "check_against_measurements": "At this dose the method failed its check. With La, Al and Y, mean shifts from the blank were 0.165 V off, where predicting no shift gives 0.166, though the three came out in the measured order. From the stack with no layer, which wasn't the check's zero, they were 0.05 V off. The measured values were interpolated or scaled from other doses, and the other elements and quantities are unchecked at this one. No measured shift was compared for P. No measured shift was compared for Yb.", "limits": "There is no silicon channel, gate metal or fixed charge, and the layer was put at the interface by hand. The potentials have no explicit long-range electrostatics. PET-MAD's energies favour large dipoles more than r²SCAN's do, so it probably exaggerates differences between layers. The slab's free faces can set its gap. The melt's height is fixed by an assumed volume for each oxide, which the added thickness mostly repeats.", "note": "This is one small glass. Its step scatters from glass to glass by 0.6 to 1.2 V, depending on the layer, so only the mean of many is a prediction. A state's shares are of its weight inside VASP's PAW spheres, and another division would give other shares.", "zero_of_the_shifts": "The blank only adds HfO₂ to HfO₂, which should shift nothing, yet its vacuum step lies 0.21 ± 0.05 V from that of the stack with no layer, for an unknown cause. So the zero of these shifts is unsure by about that much, and those from the blank were mostly more negative than the measured ones. This layer's mean shift is negative from the blank and positive from the stack with no layer, so the calculation doesn't show which way it moves a threshold.", "threshold_shift_of_all_cells_V": {"mean": -0.205, "standard_error": 0.078, "cells": 126, "mean_from_the_stack_with_no_layer": 0.014}, "r2SCAN": {"vacuum_step_hafnia_less_silica_eV": -0.818, "slab_gap_eV": 4.235, "highest_filled_state_shares": {"O": 0.88, "Si": 0.0, "Hf": 0.11, "P": 0.0, "Yb": 0.0}, "lowest_empty_state_shares": {"O": 0.15, "Si": 0.0, "Hf": 0.81, "P": 0.0, "Yb": 0.04}, "threshold_shift_V": -0.794, "largest_force_left_eV_per_angstrom": 0.243, "dopants": {"P": {"effective_coordination_number": 3.88, "oxygen_bond_angstrom": 1.529, "share_of_its_oxygens_on_Si": 0.5, "share_of_its_oxygens_on_Hf": 0.25}, "Yb": {"effective_coordination_number": 4.5, "oxygen_bond_angstrom": 2.156, "share_of_its_oxygens_on_Si": 0.6, "share_of_its_oxygens_on_Hf": 0.5}}, "Si_O_Si_bridges": 43, "oxygens_on_one_Si": 10, "O_O_bonds": 0}, "structure_from_the_learned_potentials": {"cell_angstrom": [10.5, 10.5, 28.0], "elements": "O O O O O O Si O O O O Si O Si O O O O O O Si Si O O O Si O O Si Si O O Si O O O Si Si O O O Si O Si O Si O O O O O Si Si Si O O Si Si O Si O Si O Si O O O Si O O O Si O Hf Hf O O Hf O Hf Hf O O Hf O O Hf O O O O O Hf Hf Hf O O O O O O Hf O Hf O O O Hf O Hf O Hf Hf Hf O O Hf O O O O O O Hf O O O O O O O O Hf O O O Hf Hf O O Hf Hf O O O O P P O O Yb O Yb O O O", "tags": "011100101001001010101011100101000010110010110100011001110010010011011101122211221122222221111111222122221222111221111121211112221121122121222111111111111111", "positions_angstrom": [[5.513, 0.102, 5.49], [9.493, 0.686, 9.725], [8.157, 6.723, 12.105], [5.967, 6.911, 10.411], [1.048, 9.253, 6.253], [4.401, 6.578, 8.378], [4.326, 3.608, 9.61], [0.268, 1.223, 5.448], [3.735, 3.319, 12.913], [9.171, 1.807, 7.434], [7.974, 6.078, 5.32], [0.73, 1.629, 14.821], [6.774, 4.021, 6.299], [9.333, 6.546, 8.062], [6.058, 1.98, 12.81], [2.059, 8.61, 8.567], [8.833, 9.026, 10.97], [5.366, 3.629, 8.38], [9.307, 6.746, 9.65], [2.837, 3.448, 8.94], [5.114, 7.701, 9.301], [8.251, 4.642, 6.099], [4.289, 4.929, 10.56], [6.511, 4.616, 11.873], [10.403, 0.327, 14.189], [6.03, 10.327, 8.504], [4.247, 4.987, 6.336], [6.791, 0.067, 9.936], [10.263, 1.562, 8.587], [2.581, 8.54, 10.133], [8.074, 7.434, 7.507], [4.642, 2.486, 6.081], [9.298, 1.867, 5.814], [9.106, 3.44, 5.377], [8.327, 3.027, 13.211], [2.879, 0.58, 5.988], [4.575, 2.137, 12.176], [1.341, 6.106, 11.391], [4.71, 0.629, 7.963], [7.489, 8.835, 5.393], [2.241, 9.692, 14.037], [4.408, 0.924, 6.373], [2.468, 7.059, 10.768], [3.128, 9.843, 12.698], [7.22, 0.104, 7.45], [2.129, 3.53, 12.703], [5.75, 8.758, 8.266], [9.016, 5.047, 7.488], [2.831, 7.26, 6.432], [1.775, 2.877, 11.254], [2.126, 9.521, 11.39], [1.318, 0.357, 6.369], [1.547, 7.996, 7.159], [1.486, 3.623, 9.845], [0.158, 7.211, 11.831], [0.981, 5.135, 10.142], [7.268, 7.373, 6.074], [4.265, 6.544, 6.756], [3.783, 0.775, 12.477], [5.257, 3.793, 6.768], [1.049, 0.831, 7.906], [5.475, 5.692, 11.408], [5.643, 7.14, 6.114], [7.098, 10.354, 5.838], [4.687, 2.356, 10.582], [4.162, 8.772, 10.071], [0.276, 7.023, 7.442], [8.299, 0.016, 10.581], [1.706, 5.1, 12.606], [0.213, 2.969, 9.158], [8.124, 0.929, 5.176], [9.118, 7.42, 11.1], [1.917, 1.075, 15.765], [0.441, 1.836, 22.393], [0.442, 7.091, 22.391], [5.694, 2.989, 22.815], [0.097, 10.171, 16.949], [5.494, 3.415, 17.612], [9.196, 8.24, 22.816], [9.193, 9.676, 21.287], [0.312, 0.639, 18.692], [9.168, 10.066, 19.247], [2.187, 8.238, 22.817], [7.441, 7.092, 22.396], [7.441, 0.586, 20.807], [3.941, 0.586, 20.804], [2.192, 4.425, 21.294], [5.692, 8.24, 22.824], [9.192, 5.798, 22.765], [5.719, 4.636, 19.204], [5.958, 1.807, 18.846], [2.189, 10.372, 18.812], [5.824, 8.314, 16.819], [2.04, 9.65, 16.25], [7.359, 0.374, 18.698], [9.98, 2.28, 15.638], [7.445, 3.313, 21.0], [3.942, 5.838, 20.809], [0.445, 5.829, 20.812], [7.405, 4.223, 17.176], [0.443, 3.303, 21.002], [3.941, 7.089, 22.396], [5.689, 0.548, 22.761], [2.191, 9.674, 21.286], [4.089, 2.004, 17.278], [0.442, 8.553, 20.993], [2.194, 5.796, 22.766], [5.693, 4.429, 21.29], [4.983, 6.392, 12.84], [4.151, 0.527, 18.518], [5.536, 7.096, 18.366], [5.691, 9.677, 21.292], [9.196, 4.427, 21.293], [7.501, 5.89, 18.512], [5.046, 7.645, 15.006], [9.116, 4.571, 19.145], [0.586, 5.922, 18.689], [5.676, 9.738, 19.1], [2.19, 2.985, 22.822], [0.312, 2.521, 18.36], [3.942, 3.312, 21.005], [2.155, 7.096, 18.272], [2.191, 4.693, 19.226], [3.766, 5.941, 18.644], [4.22, 4.838, 17.104], [9.191, 0.546, 22.76], [3.943, 8.56, 21.007], [0.441, 0.579, 20.808], [9.328, 7.027, 18.35], [9.016, 8.796, 15.04], [7.441, 5.839, 20.812], [8.443, 1.513, 17.445], [8.895, 0.195, 15.777], [9.192, 2.988, 22.82], [5.69, 5.798, 22.764], [4.001, 9.539, 16.956], [7.442, 1.842, 22.389], [9.464, 7.117, 16.171], [7.441, 8.56, 21.005], [2.19, 0.544, 22.758], [3.941, 1.838, 22.39], [9.441, 3.433, 17.303], [7.192, 9.813, 16.876], [7.422, 6.98, 16.686], [8.146, 0.854, 11.977], [4.384, 8.796, 12.87], [4.22, 7.451, 13.709], [7.56, 1.742, 13.115], [7.572, 0.949, 14.405], [2.786, 7.127, 13.861], [7.922, 5.125, 13.369], [1.291, 2.742, 13.798], [0.317, 8.637, 13.783], [10.471, 5.167, 16.917], [0.895, 8.046, 15.716], [9.312, 6.034, 14.612]]}, "structure_after_r2SCAN": {"cell_angstrom": [10.5, 10.5, 28.0], "elements": "O O O O O O Si O O O O Si O Si O O O O O O Si Si O O O Si O O Si Si O O Si O O O Si Si O O O Si O Si O Si O O O O O Si Si Si O O Si Si O Si O Si O Si O O O Si O O O Si O Hf Hf O O Hf O Hf Hf O O Hf O O Hf O O O O O Hf Hf Hf O O O O O O Hf O Hf O O O Hf O Hf O Hf Hf Hf O O Hf O O O O O O Hf O O O O O O O O Hf O O O Hf Hf O O Hf Hf O O O O P P O O Yb O Yb O O O", "tags": "011100101001001010101011100101000010110010110100011001110010010011011101122211221122222221111111222122221222111221111121211112221121122121222111111111111111", "positions_angstrom": [[5.513, 0.102, 5.49], [9.499, 0.7, 9.722], [8.105, 6.879, 12.162], [6.036, 6.91, 10.336], [1.048, 9.253, 6.253], [4.401, 6.578, 8.378], [4.329, 3.555, 9.616], [0.268, 1.223, 5.448], [3.658, 3.218, 12.912], [9.171, 1.807, 7.434], [7.974, 6.078, 5.32], [0.695, 1.458, 14.679], [6.774, 4.021, 6.299], [9.333, 6.546, 8.062], [5.978, 1.98, 12.782], [2.059, 8.61, 8.567], [8.854, 9.099, 11.012], [5.366, 3.629, 8.38], [9.253, 6.782, 9.647], [2.837, 3.448, 8.94], [5.128, 7.696, 9.285], [8.251, 4.642, 6.099], [4.367, 4.877, 10.575], [6.796, 4.581, 11.544], [10.359, 0.192, 13.993], [6.03, 10.327, 8.504], [4.247, 4.987, 6.336], [6.793, 0.069, 9.936], [10.263, 1.562, 8.587], [2.586, 8.499, 10.12], [8.074, 7.434, 7.507], [4.642, 2.486, 6.081], [9.298, 1.867, 5.814], [9.106, 3.44, 5.377], [8.103, 3.111, 13.41], [2.879, 0.58, 5.988], [4.481, 2.021, 12.178], [1.305, 6.077, 11.352], [4.71, 0.629, 7.963], [7.489, 8.835, 5.393], [2.214, 9.364, 13.965], [4.408, 0.924, 6.373], [2.466, 7.026, 10.781], [3.137, 9.657, 12.685], [7.22, 0.104, 7.45], [2.062, 3.494, 12.687], [5.75, 8.758, 8.266], [9.016, 5.047, 7.488], [2.831, 7.26, 6.432], [1.732, 2.872, 11.217], [2.131, 9.485, 11.351], [1.318, 0.357, 6.369], [1.547, 7.996, 7.159], [1.471, 3.624, 9.812], [0.125, 7.185, 11.767], [0.97, 5.144, 10.074], [7.268, 7.373, 6.074], [4.265, 6.544, 6.756], [3.787, 0.614, 12.536], [5.257, 3.793, 6.768], [1.049, 0.831, 7.906], [5.654, 5.618, 11.266], [5.643, 7.14, 6.114], [7.098, 10.354, 5.838], [4.59, 2.266, 10.578], [4.167, 8.736, 10.068], [0.276, 7.023, 7.442], [8.296, 0.084, 10.602], [1.643, 5.07, 12.57], [0.208, 2.987, 9.103], [8.124, 0.929, 5.176], [9.07, 7.467, 11.094], [1.89, 0.836, 15.565], [0.386, 1.609, 22.171], [0.386, 6.864, 22.17], [5.639, 2.762, 22.593], [0.021, 10.021, 16.754], [5.455, 3.193, 17.388], [9.14, 8.013, 22.594], [9.137, 9.448, 21.066], [0.247, 0.465, 18.495], [9.106, 9.883, 19.041], [2.131, 8.011, 22.596], [7.386, 6.865, 22.175], [7.386, 0.359, 20.585], [3.886, 0.359, 20.583], [2.136, 4.198, 21.073], [5.637, 8.013, 22.602], [9.137, 5.571, 22.543], [5.652, 4.396, 18.995], [5.862, 1.606, 18.677], [2.124, 10.186, 18.507], [5.819, 8.211, 16.801], [1.977, 9.434, 16.15], [7.312, 0.233, 18.516], [9.934, 2.06, 15.513], [7.39, 3.086, 20.778], [3.886, 5.61, 20.588], [0.389, 5.602, 20.59], [7.343, 4.055, 16.96], [0.388, 3.076, 20.781], [3.886, 6.861, 22.174], [5.633, 0.321, 22.54], [2.135, 9.446, 21.064], [4.076, 1.77, 17.025], [0.386, 8.326, 20.771], [2.139, 5.569, 22.544], [5.638, 4.202, 21.069], [5.346, 6.245, 12.819], [4.108, 0.333, 18.29], [5.482, 6.864, 18.235], [5.636, 9.45, 21.07], [9.14, 4.2, 21.072], [7.441, 5.675, 18.335], [5.376, 7.598, 14.882], [9.043, 4.337, 18.94], [0.575, 5.703, 18.492], [5.654, 9.512, 18.84], [2.134, 2.758, 22.601], [0.258, 2.338, 18.159], [3.887, 3.084, 20.784], [2.14, 6.869, 18.082], [2.156, 4.465, 19.017], [3.741, 5.696, 18.433], [4.204, 4.613, 16.88], [9.135, 0.319, 22.538], [3.887, 8.333, 20.785], [0.386, 0.352, 20.586], [9.326, 6.8, 18.212], [8.95, 8.668, 14.935], [7.385, 5.612, 20.59], [8.368, 1.389, 17.297], [8.828, 0.063, 15.636], [9.137, 2.761, 22.598], [5.634, 5.571, 22.542], [3.974, 9.328, 16.775], [7.387, 1.615, 22.167], [9.434, 6.968, 16.058], [7.386, 8.333, 20.784], [2.135, 0.316, 22.537], [3.885, 1.611, 22.169], [9.383, 3.26, 17.12], [7.189, 9.688, 16.718], [7.406, 6.852, 16.621], [8.136, 1.064, 11.904], [4.39, 8.574, 12.784], [4.462, 7.267, 13.692], [7.473, 1.791, 13.114], [7.505, 0.841, 14.291], [3.137, 6.744, 13.994], [7.624, 5.269, 13.398], [1.208, 2.662, 13.734], [0.168, 8.555, 13.67], [10.413, 4.98, 16.728], [0.815, 7.865, 15.573], [9.239, 5.925, 14.479]]}, "run_times": ["melt and quench of 2 cells with the learned potential PET-MAD, 64 runs (156 atoms): 1,892 to 5,159 s each on 4 vCPUs (AMD EPYC, Intel Xeon).", "r²SCAN relaxation in VASP, 128 runs (156 atoms): 728 to 9,802 s each on 16 vCPUs (AMD EPYC, Intel Xeon).", "HSE06 single point in VASP, 4 runs (156 atoms): 1,035 to 1,265 s each on 16 vCPUs (AMD EPYC, Intel Xeon)."]}